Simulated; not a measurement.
{"formula": "Li4NBr", "space_group": "R-3m", "property": "relaxed structure and formation energy", "method": {"name": "r²SCAN", "program": "dft", "known_error": "On compounds other than oxides and halides in our tests, it missed measured formation enthalpies by 0.06 eV per atom and volumes by 1.6% on average. Its competing phases and elements may have used any of our builds. Put on one zero, their energies agreed within 0.13 meV per atom in nine of ten, but about one magnetic run in fifty ended in another state."}, "notes": ["A learned potential took the relaxation's first steps, and DFT finished it. No distortion of lower symmetry was looked for, except any that an order of spins or orbitals brings, so the crystal may be unstable against one.", "The hull is built from a list of measured and predicted phases of these elements, in the same method. Most of those were relaxed by a learned potential and then loosely by DFT, which in a few left the potential's cell as it was.", "A label such as Li1 counts that element's sites, in the structure's order.", "The formation energy is relative to bcc Li, N₂ molecules and solid Br₂.", "Our list of phases has no other structure of this formula, so none was compared.", "The gap in r²SCAN is typically 20 to 30% too narrow, by our tests."], "values": {"formation_energy_eV_per_atom": -0.887, "energy_above_hull_meV_per_atom": 9, "cohesive_energy_eV_per_atom": 2.96, "band_gap_eV": 2.25, "gap_is_direct": false, "least_direct_gap_eV": 2.43, "density_g_per_cm3": 2.47, "volume_Å3_per_atom": 13.61, "magnetic_order": "none", "dimensions_of_bonding": 3, "is_polar": false, "nearest_neighbours_Å": {"Li–N": 1.9, "Li–Br": 2.63}, "neighbours": {"Li1": "1 N at 1.90 Å and 3 Br at 2.63 Å [LiNBr₃, with angles of 90 and 125°]", "Li2": "3 N at 2.15 Å [LiN₃ trigonal plane]", "N": "8 Li (2 at 1.90 and 6 at 2.15 Å, the nearest two 180° apart) [NLi₈ hexagonal bipyramid]", "Br": "6 Li at 2.63 Å [BrLi₆ octahedron]"}, "shortest_distances_of_other_pairs_Å": {"Li–Li": 2.17}, "lowest_mixture_of_other_formulas": [{"formula": "Li5NBr2", "space_group": "Immm", "share_of_atoms": 0.533, "formation_energy_eV_per_atom": -1.119, "structure_is_from": "the Materials Project"}, {"formula": "Li10N3Br", "space_group": "P-6m2", "share_of_atoms": 0.467, "formation_energy_eV_per_atom": -0.642, "structure_is_from": "the Materials Project"}], "energy_above_that_mixture_meV_per_atom": 9}, "structure": {"cell": {"a": 3.711, "c": 20.538}, "sites": [["Li", "6c", 0, 0, 0.0925], ["Li", "6c", 0, 0, 0.3423], ["N", "3a", 0, 0, 0], ["Br", "3b", 0, 0, 0.5]], "relaxed_in": "r²SCAN", "before_relaxation": {"source": "a calculated one, made by putting other elements into a structure from the Materials Project or the Crystallography Open Database and relaxing it with the learned potential PET-OMat", "space_group": "R-3m", "cell": {"a": 3.716, "c": 20.658}, "sites": [["Li", "6c", 0, 0, 0.0924], ["Li", "6c", 0, 0, 0.3431], ["N", "3a", 0, 0, 0], ["Br", "3b", 0, 0, 0.5]]}}, "notes_on_the_results": {"notes": ["Through its 1 N and 3 Br, Li1 shares edges with 3 Li, and corners with 16 Li (Li–N/Br–Li 85 to 180°). Through its 3 N, Li2 shares edges with 3 Li, and corners with 15 Li (Li–N–Li 85 to 180°).", "The relaxed crystal is itself among the listed phases, one built by analogy with a form of Li₄NCl.", "No moments survive from a start with parallel spins.", "The band gap is indirect, from Γ to the zone-boundary point k = (0, 0.5, 1). The least direct gap lies at Γ. Here k is in the reciprocal axes of the conventional cell."]}, "run_times": {"relaxation_and_ground_state": ["r²SCAN single point, 2 runs (6 atoms): 6 s (500 k-points) and 9 s (108 k-points, spin-polarised) on 4 vCPUs (Intel Xeon).", "r²SCAN relaxation (6 atoms, 108 k-points, 6 steps): 10 s on 4 vCPUs (Intel Xeon).", "r²SCAN single point with band energies, 3 runs (6 atoms, 108 k-points): from 5 s (bands at 19 k-points) to 7 s (bands at 24 k-points) on 4 vCPUs (Intel Xeon), summing to 18 s.", "Together these used 2.9 vCPU-minutes."]}}